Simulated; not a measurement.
{"material": "P4₂/mnm MgF₂(100) on Fm-3m NiSi₂(110)", "what": "A dielectric film's permittivity, and the inverse capacitance of its ideal interface, calculated in r²SCAN+rVV10", "check_against_measurements": "The interface capacitance from this method failed its check against measurements, so it is only an ideal, abrupt interface's and shouldn't be taken for a real device's. On six measured capacitors it did worse than guessing, being about 60 m²/F too low for two of amorphous Al₂O₃, for which sapphire stood in, and from 7 too low to 9 too high for the others. The permittivities were far better than guessing, but also missed the bars that were set beforehand: the static one through a few crystals with soft modes, and the electronic one narrowly.", "cell": {"method": "Both lattices are from r²SCAN+rVV10 in VASP, and the electrode is strained to fit the film. This is the pair's smallest fit, whose faces needn't be those that would grow. The learned potential PET-MAD, with D3's dispersion, relaxed 32 placings and chose the endings and how the two lie. r²SCAN+rVV10 in our DFT code then relaxed the stack to 0.01 eV/Å, within any symmetry that it nearly had, and with the electrode's last 3 Å held where that potential left it. The DFT runs have no spin. It wasn't searched for unstable modes, and nothing tests whether the two would react.", "film": {"bulk_lattice_lengths_A": [4.586, 4.586, 3.027], "atoms": 90, "thickness_between_outer_atoms_A": 22.8, "plane_at_the_interface_before_relaxing": "3 F"}, "electrode": {"bulk_lattice_lengths_A": [5.375, 5.375, 5.375], "atoms": 30, "thickness_between_outer_atoms_A": 7.7, "plane_at_the_interface_before_relaxing": "2 Ni and 4 Si", "strain_in_the_plane": "+4.5% and −2.5%"}, "shortest_distance_across": "2.73 Å, from the electrode's Ni to the film's F"}, "definitions": "The permittivity is along the film's normal. For a film of thickness t, 1/C per area is t/(ε ε₀) plus this one interface's inverse capacitance, and a capacitor's other interface adds its own. t counts from where the film would begin if all its atoms had the density of its middle, and each Å by which that plane is moved into the film adds 11.29/ε m²/F. A negative value only means that the film acts thinner than t. The added oxide thickness is the same quantity in Å of SiO₂. The electrode's imperfect screening is included. A small part of that, the Fermi level's rise within its bands, was worked out from its levels outside the program. Here t counts from 2.51 Å above the electrode's highest atom. Our DFT code's own output counts t from the input's dielectric_boundary, midway between the two sides, and lacks that small part, so it prints another value.", "with_relaxed_ions": {"method": "r²SCAN+rVV10, on 5×4 k-points with 0.15 eV of Gaussian smearing. A charged sheet over the film draws in 3×10¹² electrons per cm², and the values come from a straight line through the potential's change in the film. The ions relax in its field, at 0 K, with the film free along its normal and in shear but clamped in its plane. Constant forces cancel those that the first relaxation left.", "program": "Our DFT code (PAW, 500 eV)", "known_error": "The permittivity was a median of 4% from measurements at room temperature, on 39 crystals, but four of the five measured above 30 came out 18 to 110% too high. The inverse capacitance failed its check, and in trials on about 40 stacks a thicker film, a tighter relaxation or an electrode's finer k-mesh moved it by up to 0.8 m²/F, but for one that then fell into another structure.", "warnings": ["Some of these results are doubtful; see the notes after them."], "errors_from_the_lines_bend_and_any_leak_alone": {"permittivity": 0.05, "inverse_capacitance_m2_per_F": 0.2}, "static_permittivity": 5.38, "inverse_interface_capacitance_m2_per_F": 4.1, "added_oxide_thickness_A": 1.4, "notes_on_the_results": {"warnings": ["Relaxing the ions changes the inverse capacitance by 6 m²/F. So large a step can come from a soft shift of the whole film, which depends on this cell's own bonding."]}}, "with_frozen_ions": {"method": "r²SCAN+rVV10, on 5×4 k-points with 0.15 eV of Gaussian smearing. A charged sheet over the film draws in 3×10¹² electrons per cm², and the values come from a straight line through the potential's change in the film. The ions are frozen.", "program": "Our DFT code (PAW, 500 eV)", "known_error": "The permittivity was 5% too high on average, against 36 measured crystals. This inverse capacitance wasn't compared with measurements. A k-mesh twice as fine moved it by up to 0.3 m²/F on ten electrodes. VASP repeated it within 0.5 on five of the six stacks that had a value in both codes.", "errors_from_the_lines_bend_and_any_leak_alone": {"permittivity": 0.0001, "inverse_capacitance_m2_per_F": 0.005}, "electronic_permittivity": 1.96, "inverse_interface_capacitance_m2_per_F": 9.9, "added_oxide_thickness_A": 3.4}, "bulk_crystal": {"method": "The dielectric response of the film's bulk crystal in r²SCAN+rVV10, along the film's normal, at 0 K and in a fixed cell", "program": "our DFT code", "known_error": "Against measurements, the electronic value was 5% too high on average (41 crystals). The static one was a median of 5% off (43), but up to 60% too high where a mode is soft, and over three times too high in rutile.", "pressure_at_this_lattice_GPa": 1.2, "static_permittivity": 5.29, "electronic_permittivity": 1.96}, "structure": {"about": "As relaxed above. The first 90 atoms are the film's.", "cell_in_the_plane_A": [[3.027, 4.586], [-6.053, 4.586]], "symbols": "F Mg F F Mg F F Mg F F Mg F F Mg F F Mg F F Mg F F Mg F F Mg F F Mg F F Mg F F Mg F F Mg F F Mg F F Mg F F Mg F F Mg F F Mg F F Mg F F Mg F F Mg F F Mg F F Mg F F Mg F F Mg F F Mg F F Mg F F Mg F F Mg F F Mg F Ni Si Si Ni Si Si Ni Si Si Ni Si Si Ni Si Si Ni Si Si Ni Si Si Ni Si Si Ni Si Si Ni Si Si", "positions_A": "-3.03 6.23 39.11; -1.52 6.86 38.15; -3.03 7.95 37.32; -1.52 5.59 36.68; -3.03 4.63 35.83; -4.55 3.69 34.95; -3.03 5.99 34.39; -1.52 6.92 33.51; -3.03 7.85 32.62; -1.52 5.55 32.09; -3.03 4.63 31.20; -4.55 3.71 30.30; -3.03 6.00 29.78; -1.52 6.92 28.89; -3.03 7.84 27.99; -1.52 5.55 27.47; -3.03 4.63 26.57; -4.55 3.71 25.68; -3.03 6.00 25.16; -1.52 6.92 24.26; -3.03 7.85 23.37; -1.52 5.56 22.83; -3.03 4.63 21.95; -4.54 3.68 21.08; -3.03 5.97 20.50; -1.52 6.93 19.64; -3.03 7.91 18.82; -1.51 5.66 18.13; -3.03 4.59 17.32; -4.54 3.86 16.44; -0.01 1.65 39.11; -4.55 6.86 38.15; -0.01 3.36 37.32; -4.55 5.59 36.68; -0.01 0.05 35.83; 1.51 3.69 34.95; -0.01 1.40 34.39; 1.51 2.33 33.51; -0.01 3.26 32.62; -4.55 5.55 32.09; -0.01 0.04 31.20; 1.51 3.71 30.30; -0.01 1.42 29.78; 1.51 2.34 28.89; -0.01 3.26 27.99; -4.55 5.55 27.47; -0.01 0.04 26.58; 1.51 3.71 25.68; -0.01 1.41 25.16; 1.51 2.34 24.26; -0.01 3.27 23.38; -4.55 5.56 22.83; -0.01 0.04 21.95; 1.50 3.68 21.08; -0.01 1.38 20.49; 1.51 2.35 19.63; -0.02 3.32 18.81; -4.55 5.67 18.13; -3.04 9.15 17.33; 1.51 3.76 16.50; -0.01 6.23 39.11; -1.52 2.28 38.15; -3.03 3.36 37.32; 1.51 5.59 36.68; -0.01 4.63 35.83; -1.52 3.69 34.95; -0.01 5.99 34.39; -1.52 2.33 33.51; -3.03 3.26 32.62; 1.51 5.55 32.09; -0.01 4.63 31.20; -1.52 3.71 30.30; -0.01 6.00 29.78; -1.52 2.34 28.89; -3.03 3.26 27.99; 1.51 5.55 27.47; -0.01 4.63 26.57; -1.52 3.71 25.68; -0.01 6.00 25.16; -1.52 2.34 24.26; -3.03 3.27 23.38; 1.51 5.56 22.83; -0.01 4.62 21.95; -1.52 3.68 21.08; 0.00 5.97 20.50; -1.52 2.34 19.63; -3.02 3.31 18.79; 1.50 5.68 18.09; -0.01 4.57 17.31; -1.52 3.94 16.33; -1.54 3.79 6.12; -2.23 6.14 6.00; -3.87 3.72 6.00; -1.54 7.23 8.03; -2.26 2.61 7.89; -0.81 4.97 7.89; -1.54 3.79 9.83; -2.27 6.04 9.83; -3.83 3.83 9.82; -1.54 7.23 11.64; -2.25 2.62 11.78; -0.83 4.96 11.78; -1.54 3.79 13.60; -2.22 6.17 13.65; -3.90 3.73 13.61; -4.57 6.08 6.12; 0.80 3.85 6.00; -0.85 1.43 6.00; 1.49 4.94 8.03; -5.29 4.90 7.89; -3.84 7.26 7.89; -4.57 6.08 9.82; 0.75 3.75 9.83; -0.81 1.54 9.83; 1.49 4.94 11.65; -5.29 4.91 11.74; -3.84 7.26 11.74; -4.57 6.08 13.54; 0.81 3.84 13.62; -0.86 1.42 13.67"}, "run_times": ["structure search with the learned potential PET-MAD and D3 (120 atoms): 166 s on 16 vCPUs (AMD EPYC).", "r²SCAN+rVV10 relaxation of the stack in our DFT code (120 atoms): 553 s on 16 vCPUs (AMD EPYC).", "r²SCAN+rVV10 gating of the stack with frozen ions in our DFT code (120 atoms): 608 s on 16 vCPUs (AMD EPYC).", "r²SCAN+rVV10 gating of the stack with relaxed ions in our DFT code (120 atoms): 843 s on 32 vCPUs (AMD EPYC).", "r²SCAN+rVV10 dielectric response of the bulk crystal in our DFT code (6 atoms): 23 s on 16 vCPUs (AMD EPYC)."]}